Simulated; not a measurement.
{"reaction": "[Zn(iBu)2]2 → 2 Zn(iBu)2", "what": "Splitting the dimer of diisobutylzinc, in the gas", "ligands": {"iBu": "isobutyl"}, "about": "Each species is calculated as one uncharged molecule in vacuum, in its lowest form found, whatever its form in a real solid, liquid or vapour. Molecules are chosen to fill series, and some have never been made.", "series": ["Splitting the dimer of ZnZ2, in the gas"], "method": {"program": "The DFT code, in Gaussian basis sets, with all electrons and scalar relativity (X2C).", "structures": "Shapes, conformers and spins were searched with the learned potential OrbMol-v2. The lowest few of each spin were then relaxed in PBE0-D3(BJ), which also gave the harmonic vibrations. That used x2c-TZVPPall on C and H, and the energies' basis on other atoms.", "energies": "Single points on those structures, each with a search for lower electronic states, in x2c-TZVPPall (quadruple zeta from K on) with added diffuse functions, and with no counterpoise correction. Open shells are unrestricted, and so is a singlet where that lowers it. Each species has the spin that is lowest in ωB97M-V, which is the main method. ωB97M(2) is a double hybrid.", "thermal_terms": "An ideal gas at 1 bar, of rigid rotors with PBE0-D3(BJ)'s unscaled harmonic vibrations. The entropy of modes under about 100 cm⁻¹ is damped by Grimme's formula. Only one conformer counts, so entropies and free energies of floppy molecules are rough. All the methods share these terms, and the spin–orbit shift.", "charges_and_bond_orders": "Intrinsic charges and spin populations come from the DFT code's own form of intrinsic atomic orbitals, and bond orders are Wiberg–Mayer indices in similar orbitals.", "spin_orbit_coupling": "Only degenerate radicals' first-order lowering is counted, from their PBE0 orbitals, or for a free atom from the DFT code's built-in PBE atom."}, "check_against_measurements": "This reaction counts as unchecked, as the check had too few cases like it. On 20 measured enthalpies of splitting dimers (halides of Li, Na, K, Al, Ga, In, Sn and Fe, and Al2Me6), ωB97M-V is off by a mean of 5 kJ/mol (3.1%), and passes the marks that were set beforehand.", "check_of_the_search": "Of 139 random reactions that were searched again, with 2.5 times the effort and other random starts, 0 of 263 species and 2 of 32 saddles came out over 4 kJ/mol lower. The largest fall in a barrier was 41 kJ/mol (13%). The reaction enthalpies moved by a mean of 0.1 kJ/mol (0.04%). That leaves out 1 whose repeat hadn't ended.", "products_less_reactants": {"enthalpy_at_298_K_kJ_per_mol": {"ωB97M-V": 21.2, "PBE0-D3(BJ)": 20.4, "r²SCAN-D4": 23.2, "ωB97M(2)": 21.2}, "agreement": "The 4 values agree on its sign. They span 3 kJ/mol, or 13% of ωB97M-V's.", "its_parts_kJ_per_mol": {"ωB97M-V electronic energy": 26.6, "spin–orbit shift": 0.0, "PBE0-D3(BJ) zero-point energy": -1.8, "heating to 298 K": -3.5}, "PBE0-D3(BJ)_entropy_at_298_K_J_per_mol_K": 174, "ωB97M-V_Gibbs_energy_at_1_bar_kJ_per_mol": {"298 K": -31, "500 K": -70, "700 K": -109}, "D3(BJ)_dispersion's_part_of_PBE0's_value_kJ_per_mol": 31.3}, "ceilings_on_the_rate": {"method": "A rough ceiling, as no path was searched: the equilibrium constant, times the rate at which the two products would rejoin if every collision of hard spheres 5 Å across did so, and at most kT/h. A barrier to rejoining, a change of spin or the need to line up makes the real rate lower, perhaps by powers of ten. It's the forward rate alone, in the high-pressure limit, so a small molecule at a reactor's pressure can be far slower, and a surface far faster. The rates aren't checked against measurements, and an error of 10 kJ/mol changes one 8-fold at 300 °C. The methods share their entropies, whose error can be tenfold too, and isn't in the spread.", "200 °C": "In every method it's at the cap that kT/h sets, 10^13.0 per s, so the energies don't limit it.", "300 °C": "In every method it's at the cap that kT/h sets, 10^13.1 per s, so the energies don't limit it.", "400 °C": "In every method it's at the cap that kT/h sets, 10^13.1 per s, so the energies don't limit it."}, "species": [{"species": "[Zn(iBu)2]2", "name": "diisobutylzinc dimer", "formula": "C16H36Zn2", "spin": "singlet", "starts_relaxed": {"by the learned potential": 72, "by DFT, until clearly higher": 3}, "in_PBE0-D3(BJ)": {"bonds_to_the_centre": [{"ligand": "iBu", "count": 4, "distances_Å": {"Zn–C": 1.946}, "bond_order": 0.53, "relaxed_force_constant_N_per_m": 210, "ligand's_intrinsic_charge_e": -0.57}], "angles_degrees": {"C–Zn–C": [176]}, "distance_between_the_centres_Å": 3.192, "bond_order_between_the_centres": 0.0, "centre's_charge_e": {"intrinsic": 1.14, "Bader": 0.79}, "dipole_moment_D": 0.4, "highest_filled_level_eV": -6.59, "orbital_gap_eV": 6.14, "zero_point_energy_kJ_per_mol": 1271.3, "entropy_at_298_K_J_per_mol_K": 757, "strongest_harmonic_infrared_bands_[cm⁻¹,km/mol]": [[3020, 146], [3030, 157], [3091, 206], [3102, 97], [3113, 297]], "atoms_Å": "Zn 0.000 0.000 0.000; C 0.434 -2.979 -1.339; C -0.622 -2.833 -0.252; C -1.663 -3.939 -0.370; C -1.268 -1.447 -0.291; H 1.229 -2.235 -1.237; H -0.015 -2.846 -2.328; H 0.901 -3.966 -1.316; H -0.122 -2.957 0.717; H -1.205 -4.930 -0.315; H -2.405 -3.866 0.428; H -2.192 -3.866 -1.324; H -1.745 -1.295 -1.269; H -2.085 -1.395 0.437; C 3.552 2.072 1.267; C 2.502 0.972 1.178; C 3.143 -0.339 0.745; C 1.353 1.372 0.252; H 3.107 3.013 1.598; H 4.352 1.812 1.966; H 4.007 2.247 0.287; H 2.095 0.823 2.184; H 3.521 -0.265 -0.279; H 2.427 -1.167 0.774; H 3.980 -0.611 1.391; H 1.757 1.617 -0.740; H 0.887 2.295 0.615; Zn -2.036 0.857 2.304; C -1.033 -2.138 3.446; C 0.024 -1.054 3.302; C 1.171 -1.301 4.274; C -0.573 0.340 3.480; H -1.827 -2.028 2.701; H -1.497 -2.088 4.435; H -0.607 -3.136 3.328; H 0.441 -1.133 2.288; H 1.628 -2.282 4.118; H 1.951 -0.544 4.166; H 0.810 -1.260 5.306; H -0.960 0.427 4.506; H 0.213 1.099 3.402; C -2.389 2.457 -0.719; C -3.402 2.668 0.396; C -3.015 3.871 1.243; C -3.575 1.413 1.249; H -2.630 1.574 -1.314; H -2.344 3.317 -1.391; H -1.384 2.323 -0.303; H -4.365 2.898 -0.080; H -2.032 3.719 1.703; H -3.734 4.040 2.048; H -2.958 4.784 0.645; H -3.873 0.569 0.616; H -4.398 1.563 1.958"}}, {"species": "Zn(iBu)2", "name": "diisobutylzinc", "formula": "C8H18Zn", "spin": "singlet", "starts_relaxed": {"by the learned potential": 32, "by DFT, until clearly higher": 3}, "in_PBE0-D3(BJ)": {"bonds_to_the_centre": [{"ligand": "iBu", "count": 2, "distances_Å": {"Zn–C": 1.947}, "bond_order": 0.54, "relaxed_force_constant_N_per_m": 211, "ligand's_intrinsic_charge_e": -0.57}], "angles_degrees": {"C–Zn–C": [180]}, "centre's_charge_e": {"intrinsic": 1.14, "Bader": 0.8}, "dipole_moment_D": 0.21, "highest_filled_level_eV": -6.5, "orbital_gap_eV": 6.26, "zero_point_energy_kJ_per_mol": 634.8, "entropy_at_298_K_J_per_mol_K": 465, "strongest_harmonic_infrared_bands_[cm⁻¹,km/mol]": [[2988, 39], [3022, 184], [3065, 40], [3092, 225], [3115, 111]], "atoms_Å": "Zn 0.000 0.000 0.000; C -1.123 -2.654 1.670; C -1.422 -1.268 2.222; C -0.344 -0.842 3.208; C -1.587 -0.244 1.100; H -1.067 -3.401 2.465; H -0.161 -2.663 1.145; H -1.889 -2.973 0.960; H -2.367 -1.335 2.779; H 0.635 -0.801 2.718; H -0.549 0.150 3.617; H -0.262 -1.541 4.044; H -2.414 -0.540 0.444; H -1.870 0.728 1.520; C 1.707 -2.127 -1.907; C 2.459 -0.986 -1.240; C 3.010 -1.425 0.109; C 1.581 0.258 -1.106; H 0.860 -2.447 -1.289; H 2.348 -2.999 -2.059; H 1.310 -1.826 -2.879; H 3.318 -0.742 -1.880; H 3.688 -2.275 0.010; H 3.553 -0.614 0.600; H 2.198 -1.731 0.778; H 1.260 0.597 -2.098; H 2.165 1.083 -0.681"}}], "notes_on_the_results": {"remarks": ["The lowest dimer found is a loose pair, with no bonded bridge."]}, "run_times": ["search over shapes, conformers and spins, with the learned potential OrbMol-v2, 2 runs (27 to 54 atoms): 129 to 824 s each on 4 vCPUs (AMD EPYC, Intel Xeon).", "PBE0-D3(BJ) relaxations and vibrations, in the DFT code (54 atoms): 990 s on 32 vCPUs (AMD EPYC).", "single points in four functionals, with PBE0's charges and bond orders, in the DFT code (54 atoms): 400 s on 32 vCPUs (AMD EPYC).", "PBE0-D3(BJ) relaxations and vibrations, in the DFT code (27 atoms): 272 s on 16 vCPUs (AMD EPYC).", "single points in four functionals, with PBE0's charges and bond orders, in the DFT code (27 atoms): 135 s on 16 vCPUs (AMD EPYC)."]}